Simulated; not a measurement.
{"formula": "BaBi6O4(PO4)4", "space_group": "P-1", "property": "orbital make-up of the electronic states", "method": {"name": "r²SCAN, with Löwdin's projections of the states", "program": "our DFT code", "known_error": "In our tests on 61 crystals, our DFT code and VASP agreed within 0.05 eV on a centre and 1 point on a share nine times in ten, but another choice of orbitals often changes a share by 10 to 60% of itself, and typically moves a centre by 0.1 eV, or by 0.3 for an early metal's d and 0.7 for a metal's p."}, "notes": ["Our DFT code projects the states on free atoms' orbitals, made orthogonal by Löwdin's method, and our own script averages over energy, so counts and shares are approximate.", "A shell's centre is the mean energy of the middle 80% of its filled states, over all its element's atoms, and its marks are the means around their 10% and 90% points. Its count includes its share of the bonds, so a formally empty shell has one too.", "What a shell has below the lowest energy that is counted, as in the 2s bands of N, O and F, is left out, so its count can be short.", "Energies are from the valence-band top, and states are counted down to −12 eV, or −17 for Ba 5p and Bi 6s. A shell may have gaps between its marks, so its centre is a mean and needn't be a level. Weight in a distant band can pull a mark far out, and the centre too.", "The shares of the highest filled and the lowest empty state are means over any states that are degenerate with them. Those within 0.3 eV can differ, since a flatter band nearby can outweigh that state.", "The rest of the states lies in shells that aren't named, such as most elements' outer s, or in no orbital, as between the atoms. Most metals' empty p shells aren't projected on, so their neighbours' counts and shares take in part of that weight.", "The empty d shell of Ba is projected on for the shares, and not for the counts.", "The d shell of Ba is wide enough to take in part of the neighbours' states, so its weight in the filled states can be too high.", "These states are calculated without spin–orbit coupling, which would split Ba 5p and Bi 6p.", "The remaining notes are on the crystal's structure and ground state.", "With spin–orbit coupling a gap in r²SCAN is usually too narrow, so it needn't be nearer the real one than the gap without."], "values": {"filled_shells": {"Ba 5p": {"electrons_per_atom": 5.9, "centre_eV": -9.96, "lower_mark_eV": -10.1, "upper_mark_eV": -7.8}, "Bi 6s": {"electrons_per_atom": 1.8, "centre_eV": -7.81, "lower_mark_eV": -10.0, "upper_mark_eV": -0.8}, "Bi 6p": {"electrons_per_atom": 1.3, "centre_eV": -3.59, "lower_mark_eV": -6.3, "upper_mark_eV": -1.0}, "P 3p": {"electrons_per_atom": 1.0, "centre_eV": -4.88, "lower_mark_eV": -6.1, "upper_mark_eV": -2.7}, "O 2p": {"electrons_per_atom": 5.0, "centre_eV": -2.57, "lower_mark_eV": -6.2, "upper_mark_eV": -0.5}}, "shares_within_0.3_eV_of_the_valence_band_top_percent": {"O 2p": 84, "Bi 6s": 10, "Bi 6p": 4, "the rest": 2}, "shares_within_0.3_eV_of_the_conduction_band_bottom_percent": {"Bi 6p": 69, "O 2p": 11, "Bi 6s": 2, "Ba 5d": 1, "P 3p": 1, "the rest": 16}, "shares_of_the_highest_filled_state_percent": {"O 2p": 83, "Bi 6s": 12, "Bi 6p": 4, "the rest": 2}, "shares_of_the_lowest_empty_state_percent": {"Bi 6p": 67, "O 2p": 11, "Ba 5d": 3, "Bi 6s": 2, "P 3p": 1, "the rest": 16}}, "structure": {"cell": {"a": 7.075, "b": 7.676, "c": 9.205, "alpha": 107.59, "beta": 92.55, "gamma": 111.82}, "sites": [["Ba", "1a", 0, 0, 0], ["Bi", "2i", 0.2011, 0.6923, 0.6705], ["Bi", "2i", 0.3268, 0.1181, 0.5082], ["Bi", "2i", 0.4378, 0.7902, 0.0833], ["P", "2i", 0.0441, 0.2714, 0.7541], ["P", "2i", 0.3533, 0.408, 0.2632], ["O", "2i", 0.041, 0.7796, 0.4182], ["O", "2i", 0.1332, 0.8209, 0.1644], ["O", "2i", 0.1386, 0.2836, 0.2879], ["O", "2i", 0.1507, 0.5006, 0.8328], ["O", "2i", 0.1985, 0.1718, 0.7582], ["O", "2i", 0.3304, 0.902, 0.8994], ["O", "2i", 0.3634, 0.3384, 0.0897], ["O", "2i", 0.3925, 0.6314, 0.3204], ["O", "2i", 0.4411, 0.9676, 0.6326], ["O", "2i", 0.4828, 0.6243, 0.6434]], "relaxed_in": "r²SCAN", "starting_structure": "a measured one from the Crystallography Open Database"}, "ground_state": {"method": "r²SCAN", "program": "our DFT code", "energy_above_hull_meV_per_atom": 0, "magnetic_order": "none"}, "notes_on_the_results": {"notes": ["The highest energy at which Ba 5p holds most of the states is −9.93 eV, with no empty range between that and the next filled states.", "The remaining notes are on the crystal's structure and ground state.", "Without spin–orbit coupling, a wide gap in r²SCAN of an oxide of Bi is typically within about 10% of the measured edge of absorption."]}, "run_times": {"this_property": ["Our DFT code, r²SCAN single point with density of states, 2 runs (31 atoms, 48 k-points, 567-point k-mesh for the density of states): 1.9 to 2.3 min each on 16 vCPUs (AMD EPYC).", "Of these, the runs added for the analysis of the shells (methods run: r²SCAN) used 31 vCPU-minutes.", "Of these, the runs added for the analysis of the band edges (methods run: r²SCAN) used 36 vCPU-minutes.", "A calculation may also rest on runs that weren't added for it."]}}